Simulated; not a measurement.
{"property": "migration barrier of a dopant or an impurity", "host": "HfO2", "host_structure": "polar orthorhombic", "guest": "C", "defect": "interstitial C", "charge": -2, "unpaired_electrons": 0, "choice_of_charge": "A rough first look in r²SCAN tried the charges +4, +2, 0 and −2. This one was taken as the lowest of those over part of the gap. It needn't be the stable one at a given Fermi level.", "definition": "The highest point of the lowest path that was found on which the guest can travel without end in at least one direction, counted from the defect's lowest form (a form is a relaxed local minimum), at a fixed charge and spin. As for diffusion in equilibrium, the path needn't pass through that form, though a guest that starts there has to get out of it first. The guest may take a host atom's site while that atom stays beside it (within 3.3 Å for the lowest form, unless the path has a lower one, and about 4.7 Å on the way, or 0.3 Å more in the larger cell). It leaves out the energy to form the defect, and any trapping at others.", "method": "Plane-wave PAW DFT in our DFT code, on the host's r²SCAN lattice, with the supercell fixed and all atoms free. Forms were relaxed from many starts and joined by climbing-image elastic bands, in r²SCAN at 420 eV, in 96 sites with one mean-value k-point. The search then went on from its low forms and hops in 288 sites with the Γ point. In all it took 158 relaxations and 135 bands in r²SCAN. r²SCAN's barrier is from single points on the deciding structures, at 520 eV with one mean-value k-point. HSE06's adds to each of those the change from r²SCAN to HSE06 in the 96-site cell, where both relaxed the forms and the bands. HSE06 had no search of its own. The barrier has no spin polarisation. Single points at 420 eV, with the searches' k-points, then tested the lowest form and the highest saddle against r²SCAN's triplet and, if that lay under 2.5 eV above, against a start with opposite spins. Warnings about magnetism can come from those. A charged cell has a uniform background, and no correction, which would nearly cancel in a barrier. There is no zero-point, thermal, spin–orbit or added dispersion term.", "known_errors": "Against measured barriers of interstitials, r²SCAN missed 13 in covalent semiconductors, mostly silicon, by 0.11 eV on average (at worst 0.75 too low); 5 of H, Li and He in TiO₂, SnO₂ and In₂O₃ by 0.42 eV on average (at worst 1.15 too low); and 10 loosely measured ones, most in nitrides, by 0.43 eV on average (at worst 1.15 too low). HSE06 did about as well. None was of a halogen or in HfO₂, ZrO₂ or Al₂O₃, and a measured barrier can include trapping or be along a harder direction. The search can miss a lower form or path. A second one, with other random starts and twice the effort, moved 3 of 97 barriers by over 0.1 eV. VASP, on the same structures, came within 0.02 eV of 18 r²SCAN barriers of closed-shell defects in hosts with a gap, on average, and 0.11 at worst.", "migration_barrier_eV": {"r2SCAN": 1.14, "HSE06": 1.23}, "r2SCAN_barrier_is_for_travel": "along [0 0 1]", "directions": {"about": "These are r²SCAN's as relaxed, and those by extent count from form A. Directions and planes are in the conventional cell, and stand for their equivalents, which together may span more dimensions than one path does. All but the lowest had a lighter search, and so are upper bounds.", "r2SCAN_barriers_by_extent_of_travel_eV": {"along [0 0 1]": 1.13, "within the (0 1 0) plane": 1.43, "in all three dimensions": 2.25}}, "path": {"about": "Structures and energies here are r²SCAN's as relaxed, before the final single points, and energies count from form A. A letter stands for all of a form's copies by symmetry, and a hop may be taken either way. Up to five of the lowest forms are listed, with those on the path. Other atoms than those named may lie well off their sites.", "forms": {"A": {"r2SCAN_energy_eV": 0.0, "is": "C 0.6 Å from a site of O, with a displaced O atom 1.5 Å from it. Nearest to the guest are 1 O at 1.48 Å."}, "B": {"r2SCAN_energy_eV": 0.03, "is": "C on a site of O, with a displaced O atom 1.4 Å from it. Nearest to the guest are 1 O at 1.41 Å and 1 Hf at 2.06 Å."}, "C": {"r2SCAN_energy_eV": 0.04, "is": "C 0.4 Å from a site of O, with a displaced O atom 1.5 Å from it. Nearest to the guest are 1 O at 1.52 Å and 1 Hf at 2.07 Å."}, "D": {"r2SCAN_energy_eV": 0.23, "is": "C on a site of O, with a displaced O atom 1.5 Å from it. Nearest to the guest are 1 O at 1.46 Å."}, "E": {"r2SCAN_energy_eV": 0.36, "is": "C between the sites. Nearest to the guest are 1 O at 1.46 Å."}, "F": {"r2SCAN_energy_eV": 0.4, "is": "C 0.3 Å from a site of O, with a displaced O atom 1.5 Å from it. Nearest to the guest are 1 O at 1.52 Å."}, "G": {"r2SCAN_energy_eV": 0.48, "is": "C 0.9 Å from a site of O. Nearest to the guest are 1 O at 1.54 Å."}}, "hops": [{"hop": 1, "between": ["F", "A"], "largest_moves": "O by 2.1 Å and C by 0.9 Å", "r2SCAN_energies_along_it_eV": [0.4, 0.54, 0.51, 0.82, 0.87, 1.13, 1.12, 0.78, 0.41, 0.0], "is_the_highest": true}, {"hop": 2, "between": ["G", "F"], "largest_moves": "O by 0.8 Å and C by 0.6 Å", "r2SCAN_energies_along_it_eV": [0.48, 0.54, 0.51, 0.43, 0.4]}, {"hop": 3, "between": ["G", "E"], "largest_moves": "O by 0.5 Å", "r2SCAN_energies_along_it_eV": [0.48, 0.51, 0.47, 0.38, 0.36]}, {"hop": 4, "between": ["E", "A"], "largest_moves": "C by 1.9 Å", "r2SCAN_energies_along_it_eV": [0.36, 0.43, 0.72, 1.11, 0.38, 0.0]}], "a_sequence_of_hops_that_repeats": [1, 2, 3, 4], "at_the_highest_saddle": "Nearest to the guest are 1 O at 1.46 Å."}, "r2SCAN_as_relaxed_by_sites_in_the_supercell_eV": {"96": 1.17, "288": 1.14, "96, for the larger cell's form and saddle": 1.14}, "structures": {"about": "The cells are the host's r²SCAN ones. The atoms are those within 4.5 Å of the guest, in Å from it, as r²SCAN relaxed them. The saddle needn't lie beside the lowest form.", "space_group": "Pca2_1 (29)", "conventional_cell_ang": [[5.246, 0.0, 0.0], [0.0, 5.03, 0.0], [0.0, 0.0, 5.059]], "supercell_ang": [[10.493, 0.0, 10.118], [10.493, 0.0, -10.118], [0.0, 15.091, -10.118]], "lowest_form": ["C 0.00 0.00 0.00", "O 0.43 -0.50 1.32", "Hf 0.73 -1.26 -1.54", "Hf 1.05 1.49 1.23", "Hf -1.62 1.18 -0.98", "Hf -1.52 -1.26 1.24", "O -0.93 -0.18 -2.34", "O -2.50 0.48 0.78", "O -0.45 -2.64 -0.12", "O -0.52 2.65 -0.04", "O 1.73 0.40 -2.24", "O 2.84 0.52 0.51", "O 2.14 -2.15 -0.15", "O -1.17 -0.32 3.24", "O -0.37 2.43 2.47", "O 2.13 2.86 -0.10", "O -0.26 2.47 -2.58", "O 1.59 0.61 3.22", "O -0.38 -2.67 2.46", "O -3.09 -2.17 -0.11", "O -0.36 -2.66 -2.70", "Hf 1.07 -3.51 1.14", "Hf 3.33 1.48 -1.35", "Hf 0.70 -1.16 3.67", "O 2.30 -2.18 2.42", "Hf 3.68 -1.20 1.16", "O -3.52 0.49 -1.96", "Hf 0.73 3.85 -1.34", "O -3.11 2.80 -0.06", "Hf -1.88 -3.54 -1.37", "O 2.36 -2.27 -2.69", "Hf 1.05 1.47 -3.89", "Hf -1.59 3.87 1.21", "O -3.00 -2.18 2.44", "Hf -1.55 -1.23 -3.98", "O 2.30 2.90 2.45", "Hf -1.93 1.48 3.73"], "highest_saddle": ["C 0.00 0.00 0.00", "O 1.01 0.86 0.61", "Hf -1.03 1.61 0.87", "Hf -0.62 -1.10 -1.71", "Hf 1.63 -1.16 0.84", "O 0.54 -2.59 -0.45", "Hf 1.81 1.41 -1.54", "O 1.01 -0.10 -2.63", "O -2.82 0.57 0.11", "O 0.54 2.79 -0.55", "O 2.93 0.10 -0.34", "O -2.08 -2.11 -0.48", "O -1.65 0.49 -2.51", "O 1.09 -0.29 2.84", "O -1.55 0.60 2.69", "O 0.37 -2.57 2.08", "O 0.29 2.66 2.15", "Hf -0.71 -1.16 3.32", "O -2.12 2.93 -0.44", "Hf -1.04 -3.48 0.79", "O -2.27 -2.12 2.06", "Hf -3.66 -1.13 0.79", "O 0.33 -2.52 -3.00", "O 0.24 2.55 -3.01", "O 3.20 -2.31 -0.45", "Hf -3.33 1.52 -1.71", "Hf 1.86 1.53 3.34", "O 3.14 2.79 -0.41", "O 3.01 -2.18 2.10", "Hf 1.54 3.94 0.85", "O -2.35 2.95 2.12", "Hf -0.75 3.91 -1.73", "Hf 1.92 -3.52 -1.71", "O -2.34 -2.18 -3.02", "O 3.60 0.48 2.54", "O 3.62 0.52 -2.61"]}, "warnings_in_any_run_including_those_set_aside": {"cutoff_below_recommended": "The cutoff of 420 eV is below the recommended 500 eV.", "changed_orbitals": "An atom's p, d or f electrons moved to other orbitals or atoms between two SCF runs.", "neb_electronic_states": "The barrier may be based on energies from two different electronic states.", "barrier_in_doubt": "The barrier may be inaccurate.", "neb_end_point": "The first end point is at least 0.034 eV higher than another geometry on the same side of the energy maximum, so the barrier from this end point is underestimated.", "lost_moment": "An atom or the cell lost its initial magnetic moment."}, "run_times": ["a first look at one charge, with several r²SCAN relaxations side by side, in our DFT code (97 atoms): 762 s on 16 vCPUs (AMD EPYC).", "a stretch of the search, which is many r²SCAN relaxations and elastic bands, in our DFT code, 8 runs (97 to 289 atoms): 253 to 7,096 s each on 16 vCPUs (AMD EPYC).", "r²SCAN single point, in our DFT code, 2 runs (97 atoms): 34 to 41 s each on 16 vCPUs (AMD EPYC).", "r²SCAN single point, at the higher cutoff and on the finer mesh, in our DFT code, 5 runs (289 atoms): 187 to 274 s each on 16 vCPUs (AMD EPYC).", "relaxations in r²SCAN and then in HSE06, in our DFT code, 2 runs (97 atoms): 132 to 142 s each on 16 vCPUs (AMD EPYC).", "elastic bands in r²SCAN and then in HSE06, with their ends' relaxations, in our DFT code, 3 runs (97 atoms): 832 to 1,746 s each on 16 vCPUs (AMD EPYC).", "HSE06 single point, in our DFT code (97 atoms): 82 s on 16 vCPUs (AMD EPYC).", "r²SCAN single points that test a closed shell against spin-polarised states, in our DFT code, 2 runs (97 to 289 atoms): 104 to 431 s each on 16 vCPUs (AMD EPYC).", "r²SCAN and HSE06 single points that test a closed shell against spin-polarised states, in our DFT code (97 atoms): 578 s on 16 vCPUs (Intel Xeon)."]}